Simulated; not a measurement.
{"formula": "NaFeAmWO6", "space_group": "P2_1", "property": "electric field gradients and quadrupole couplings", "method": {"name": "r²SCAN+U (U = 2.5 eV on Fe and 3 eV on W)", "program": "dft", "known_error": "In our tests on 74 crystals, none a known magnet or with a U, 83 quadrupole couplings lay typically 10% from the measured ones, but small ones can be far off, and in four salts with nearly degenerate d orbitals Fe's Mössbauer splittings were mostly 1.6 to 3 times too large."}, "notes": ["The gradients are for atoms at rest. Vzz is the tensor's principal value of largest size. A coupling is the size of eQVzz/h, for the isotope's tabulated quadrupole moment Q (Stone, IAEA, INDC(NDS)-0833, 2021). A site's number counts its element's sites in the structure's order.", "Spin–orbit coupling is left out, which can move the gradients at and beside Am and W. In our tests it moved some heavy elements' by next to nothing, and Bi's in Bi₂Se₃ by over half.", "We haven't compared a gradient at W with measurement, so the known error doesn't cover it.", "The gradients are those of the magnetic state, whose order, uneven filling of the orbitals or slight distortion can give a site a gradient or an asymmetry that the structure's symmetry forbids. Where it makes a site's atoms differ, the largest is given. An NQR line leaves out the hyperfine field of that order, which would split it.", "The remaining notes are on the crystal's structure and ground state.", "Nearly all the compounds of Am from which the hull is built are copies of like elements' compounds, so a missing competing phase is likelier than usual.", "A partly filled 5f shell has several states in r²SCAN, and a calculation can end in one that is up to 0.1 eV per atom above the lowest, with another gap and another ranking of the magnetic orders. In our tests against measurement, r²SCAN bound trivalent americium too weakly, by about 0.8 eV for each Am atom, and tetravalent by 0.4. So it can make americium divalent where it really isn't.", "The ground state's moments on americium are the spins alone, without the orbital moments that spin–orbit coupling brings. In trivalent americium, the usual kind, the orbital moment cancels the spin, so americium may really have no moment.", "r²SCAN puts the filled 5f levels of americium too high and the empty ones too low, so the real gap may be much wider than r²SCAN's, as it was by 1.5 to 2 eV in our tests of three dioxides.", "With spin–orbit coupling a gap in r²SCAN+U is usually too narrow, so it needn't be nearer the real one than the gap without.", "r²SCAN+U can choose the wrong magnetic order, or give one to a crystal that really has none."], "caution": "Some of these results are doubtful; see the notes after them.", "values": {"sites": {"Na": {"Vzz_1e21_V_per_m2": 0.7, "asymmetry": 0.89, "Vzz_axis": "at 46° to its shortest bond (to O)", "isotope": "23Na", "quadrupole_coupling_size_MHz": 1.76, "highest_NQR_line_MHz": 0.99}, "Fe": {"Vzz_1e21_V_per_m2": 17.7, "asymmetry": 0.12}, "Am": {"Vzz_1e21_V_per_m2": null}, "W": {"Vzz_1e21_V_per_m2": -10.6, "asymmetry": 0.08}, "O1": {"Vzz_1e21_V_per_m2": 2.11, "asymmetry": 0.19, "isotope": "17O", "quadrupole_coupling_size_MHz": 1.3, "highest_NQR_line_MHz": 0.389}, "O2": {"Vzz_1e21_V_per_m2": 2.63, "asymmetry": 0.61, "isotope": "17O", "quadrupole_coupling_size_MHz": 1.63, "highest_NQR_line_MHz": 0.458}, "O3": {"Vzz_1e21_V_per_m2": 2.51, "asymmetry": 0.44, "isotope": "17O", "quadrupole_coupling_size_MHz": 1.55, "highest_NQR_line_MHz": 0.45}, "O4": {"Vzz_1e21_V_per_m2": 1.4, "asymmetry": 0.83, "isotope": "17O", "quadrupole_coupling_size_MHz": 0.868, "highest_NQR_line_MHz": 0.236}, "O5": {"Vzz_1e21_V_per_m2": 2.66, "asymmetry": 0.84, "isotope": "17O", "quadrupole_coupling_size_MHz": 1.65, "highest_NQR_line_MHz": 0.447}, "O6": {"Vzz_1e21_V_per_m2": 3.66, "asymmetry": 0.35, "isotope": "17O", "quadrupole_coupling_size_MHz": 2.27, "highest_NQR_line_MHz": 0.664}}}, "structure": {"cell": {"a": 5.487, "b": 5.485, "c": 7.981, "beta": 90.22}, "sites": [["Na", "2a", 0.2572, 0, 0.4988], ["Fe", "2a", 0.2497, 0.53, 0.2562], ["Am", "2a", 0.2563, 0.0641, 0.0016], ["W", "2a", 0.2411, 0.5226, 0.7349], ["O", "2a", 0.049, 0.2017, 0.2757], ["O", "2a", 0.0822, 0.2197, 0.7215], ["O", "2a", 0.1643, 0.4994, 0.9902], ["O", "2a", 0.3203, 0.5529, 0.515], ["O", "2a", 0.4421, 0.7952, 0.8046], ["O", "2a", 0.4665, 0.8223, 0.2001]], "relaxed_in": "r²SCAN+U (U = 2.5 eV on Fe and 3 eV on W)", "starting_structure": "a guess, made by putting other elements into another crystal's structure, with its cell estimated from like compounds, by learned potentials and a fit to DFT's volumes"}, "ground_state": {"method": "r²SCAN+U", "program": "dft", "energy_above_hull_meV_per_atom": 7, "magnetic_order": "ferrimagnetic", "kind_of_order_is_decided_in_this_method": false}, "notes_on_the_results": {"notes": ["In 10²¹ V/m², Vzz comes out as −26.8 (asymmetry 0.44) at Am. That isn't given as a value, since the f shell may be partly filled, and this calculation can't be relied on for which of its orbitals are filled.", "Where the asymmetry is near 1, Vzz's sign and axis say little.", "The remaining notes are on the crystal's structure and ground state.", "The lowest calculated mixture of competing phases rests on the fitted energy of Fe, with which that metal's compounds are usually off by 0.1 eV for each of its atoms, and seldom by over 0.3. Alloys and other metal-rich compounds of Fe are left out in r²SCAN+U, and one of them might lower the mixture.", "The magnetic order is undecided, since the lowest states are too close to rank with confidence.", "The electrons with a U may settle in several states, and this is the lowest that a search found in this cell."]}, "run_times": {"this_property": ["r²SCAN+U single point with electric field gradients (20 atoms, 168 k-points, spin-polarised): 2.1 min on 16 vCPUs (Intel Xeon)."]}}